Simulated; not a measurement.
{"formula": "La2MnGe3", "space_group": "Fmmm", "property": "plasma frequency and Fermi velocity", "method": {"name": "r²SCAN", "program": "The DFT code and BoltzTraP2 26.3.1", "known_error": "In our tests on 28 metals, its plasma frequencies missed the measured ones by 13% in the median and were mostly too high, most of all in the magnets Fe and FeSn, at 1.7 and 2.6 times the measured."}, "notes": ["BoltzTraP2 interpolated the bands from 152 irreducible k-points. The sums over the Fermi surface are at 300 K, without spin–orbit coupling. The plasma frequency is Drude's, unscreened. All electrons are taken to have one mean free path λ, which isn't calculated. Correlations that make electrons heavier are left out.", "These are the figures of the magnetic order that is given, and can change much with that order.", "The remaining notes are on the crystal's structure and ground state.", "r²SCAN can give a metal moments that are too large, or that the real one lacks, and can choose the wrong order."], "values": {"plasma_frequency_eV": 1.78, "rms_fermi_velocity_1e5_m_per_s": 2.61, "resistivity_times_mean_free_path_1e-16_ohm_m2": 42.0, "lowest_plasma_frequency_eV": 1.71, "highest_plasma_frequency_eV": 1.89, "resistivity_times_mean_free_path_along_best_axis_1e-16_ohm_m2": 37.0, "resistivity_times_mean_free_path_along_worst_axis_1e-16_ohm_m2": 47.3}, "structure": {"cell": {"a": 8.806, "b": 8.612, "c": 14.861}, "sites": [["La", "8f", 0.25, 0.25, 0.25], ["La", "8g", 0.2431, 0, 0], ["Mn", "8i", 0, 0, 0.3333], ["Ge", "8i", 0, 0, 0.1688], ["Ge", "16m", 0, 0.242, 0.4156]], "relaxed_in": "r²SCAN", "starting_structure": "a calculated one from the Alexandria database"}, "ground_state": {"method": "r²SCAN", "program": "dft", "energy_above_hull_meV_per_atom": 58, "magnetic_order": "antiferromagnetic"}, "notes_on_the_results": {"notes": ["The plasma frequency is 1.89 eV along b, 1.73 along c and 1.71 along a, with a root mean square of 1.78. On their own k-mesh, these sums have 0.42 states per eV and atom at the Fermi level.", "The resistivity times λ is 37.0 × 10⁻¹⁶ Ω m² along b, 42.9 along c and 47.3 along a, with a harmonic mean of 42.0."]}, "run_times": {"this_property": ["r²SCAN single point with band energies, 3 runs (12 atoms, 360 k-points, spin-polarised): from 59 s (bands at 54 k-points) to 3.5 min (bands at 320 k-points) on 16 vCPUs (Intel Xeon), summing to 6.3 min.", "BoltzTraP2, band interpolation and Boltzmann transport, 2 runs (12 atoms, 8 bands): 3 s (54 irreducible k-points) and 3 s (152 irreducible k-points) on 4 vCPUs (AMD EPYC).", "Together these used 1.7 vCPU-hours."]}}